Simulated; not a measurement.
{"formula": "La2Fe3IrGe4", "space_group": "P-4m2", "property": "orbital make-up of the electronic states", "method": {"name": "r²SCAN, with Löwdin's projections of the states", "program": "our DFT code", "known_error": "In our tests on 61 crystals, our DFT code and VASP agreed within 0.05 eV on a centre and 1 point on a share nine times in ten, but another choice of orbitals often changes a share by 10 to 60% of itself, and typically moves a centre by 0.1 eV, or by 0.3 for an early metal's d and 0.7 for a metal's p."}, "notes": ["Our DFT code projects the states on free atoms' orbitals, made orthogonal by Löwdin's method, and our own script averages over energy, so counts and shares are approximate.", "A shell's centre is the mean energy of the middle 80% of its filled states, over all its element's atoms, and its marks are the means around their 10% and 90% points. Its count includes its share of the bonds, so a formally empty shell has one too.", "Energies are from the Fermi level, and states are counted down to −12 eV, or −17 for La 5d, Ge 4s and Ge 4p. A shell may have gaps between its marks, so its centre is a mean and needn't be a level. Weight in a distant band can pull a mark far out, and the centre too.", "Densities of states are of both spins, and are converged to about 5%, except beside narrow peaks and in dips. Those at the Fermi level are averaged over about 0.1 eV, so beside a steep edge they take in its tail.", "The rest of the states lies in shells that aren't named, such as most elements' outer s, or in no orbital, as between the atoms. Most metals' empty p shells aren't projected on, so their neighbours' counts and shares take in part of that weight.", "The d shell of La is wide enough to take in part of the neighbours' states, so its weight in the filled states and at the Fermi level can be too high.", "The f shell of La is empty in the free atom, so its count is mixed in from other states, and its weight in the filled states and at the Fermi level depends much on the projection.", "These states are calculated without spin–orbit coupling, which would split Ir 5d.", "The remaining notes are on the crystal's structure and ground state.", "r²SCAN puts the magnetic metals Cr, Fe and Co too low in energy beside many of their compounds, so one that has been made can seem unstable, most of all where that element is among its competing phases.", "r²SCAN can give a metal moments that are too large, or that the real one lacks, and can choose the wrong order."], "caution": "The crystal's structure or ground state is in some doubt; see the notes after the results.", "values": {"filled_shells": {"La 5d": {"electrons_per_atom": 2.2, "centre_eV": -2.71, "lower_mark_eV": -8.2, "upper_mark_eV": -0.5}, "La 4f": {"electrons_per_atom": 0.2, "centre_eV": -1.94, "lower_mark_eV": -5.4, "upper_mark_eV": -0.3}, "Fe 3d": {"electrons_per_atom": 6.7, "centre_eV": -2.73, "lower_mark_eV": -4.4, "upper_mark_eV": -0.6}, "Ir 5d": {"electrons_per_atom": 8.1, "centre_eV": -3.1, "lower_mark_eV": -5.2, "upper_mark_eV": -1.1}, "Ge 4s": {"electrons_per_atom": 1.4, "centre_eV": -9.19, "lower_mark_eV": -10.4, "upper_mark_eV": -5.0}, "Ge 4p": {"electrons_per_atom": 3.1, "centre_eV": -3.26, "lower_mark_eV": -6.0, "upper_mark_eV": -1.0}}, "states_at_the_fermi_level_per_eV_per_atom": 0.39, "mean_states_per_eV_per_atom_in_ranges_from_the_fermi_level": {"−1.5 to 0 eV": 0.76, "−0.3 to 0 eV": 0.42, "0 to 0.3 eV": 0.51, "0 to 1.5 eV": 0.69}, "shares_at_the_fermi_level_percent": {"Fe 3d": 49, "La 5d": 17, "Ge 4p": 11, "Ir 5d": 10, "La 4f": 3, "Ge 4s": 2, "the rest": 7}, "states_at_the_fermi_level_per_eV_per_atom_of_its_element": {"La 5d": 0.34, "La 4f": 0.052, "Fe 3d": 0.65, "Ir 5d": 0.4, "Ge 4s": 0.023, "Ge 4p": 0.11}}, "structure": {"cell": {"a": 4.17, "c": 10.639}, "sites": [["La", "2g", 0, 0.5, 0.2478], ["Fe", "1a", 0, 0, 0], ["Fe", "1b", 0.5, 0.5, 0], ["Fe", "1c", 0.5, 0.5, 0.5], ["Ir", "1d", 0, 0, 0.5], ["Ge", "2g", 0, 0.5, 0.6243], ["Ge", "2g", 0, 0.5, 0.8783]], "relaxed_in": "r²SCAN", "starting_structure": "a calculated one, made by putting other elements into a structure from the Materials Project or the Crystallography Open Database and relaxing it with the learned potential PET-OMat"}, "ground_state": {"method": "r²SCAN", "program": "our DFT code", "energy_above_hull_meV_per_atom": 64, "magnetic_order": "antiferromagnetic"}, "notes_on_the_results": {"notes": ["Within 1.5 eV of the Fermi level the density of states, per eV and atom and averaged over about 0.1 eV, is highest (0.98) at −0.50 eV. Within 1.5 eV of the Fermi level it is lowest (0.39) at the Fermi level.", "The remaining notes are on the crystal's structure and ground state.", "In its magnetic order, a distortion strains the crystal by up to 1.3%, which is averaged out in the structure that is given."]}, "run_times": {"this_property": ["Our DFT code, r²SCAN single point with density of states (20 atoms, 144 k-points, 847-point k-mesh for the density of states, spin-polarised): 6.3 min on 16 vCPUs (AMD EPYC)."]}}